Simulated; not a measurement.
{"formula": "SrAu2Te2", "space_group": "P-3m1", "property": "Bader charges", "method": {"name": "r²SCAN+rVV10, with Bader's analysis of the density", "program": "our DFT code", "known_error": "In our tests on over 100 crystals, our DFT code's and VASP's mean charges of an element differed by 0.01 e in the median, and by about 0.3 e at most, in perchlorates, where our DFT code's match a calculation with all the electrons."}, "notes": ["A Bader charge is not an oxidation state: in a salt it's usually smaller, and in an alloy it also counts how the atoms share the space.", "Our own script averages the atoms' charges, and gives any maximum of the density on a bond between two like atoms of a non-metal or metalloid to those atoms.", "Electrons between the atoms, as in an electride, count as an atom's unless the density has a maximum there.", "The values leave out spin–orbit coupling."], "values": {"mean_charges_e": {"Sr": 1.48, "Au": -0.47, "Te": -0.28}, "mean_basin_volumes_Å3": {"Sr": 19.0, "Au": 28.8, "Te": 35.0}}, "structure": {"cell": {"a": 4.667, "c": 7.799}, "sites": [["Sr", "1a", 0, 0, 0], ["Au", "2d", "1/3", "2/3", 0.2569], ["Te", "2d", "1/3", "2/3", 0.7161]], "relaxed_in": "r²SCAN+rVV10", "starting_structure": "a calculated one from the Alexandria database"}, "ground_state": {"method": "r²SCAN+rVV10", "program": "our DFT code", "energy_above_hull_meV_per_atom": 121, "magnetic_order": "none"}, "run_times": {"this_property": ["Our DFT code, r²SCAN+rVV10 single point with Bader charges (5 atoms, 756 k-points): 15 s on 4 vCPUs (AMD EPYC)."]}}